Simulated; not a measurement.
{"formula": "K2Cu2NpTe4", "space_group": "C2/m", "property": "effective masses", "method": {"name": "r²SCAN+rVV10 without spin–orbit coupling or phonons, as the bare bands' conductivity masses, averaged over each edge's carriers at 300 K", "program": "The DFT code and BoltzTraP2 26.3.1", "known_error": "We have no test on magnets or on bands as narrow as its electrons', whose masses depend strongly on the functional, and whose real carriers often hop as small polarons."}, "notes": ["A carrier's mass is the harmonic mean over directions.", "The distance to the next band is the least at one k-point, among the states within 0.1 eV of the edge.", "The masses are averaged over magnetic domains.", "The moments are held in their order, which a real crystal may have lost at 300 K. Another order, even of nearly the same energy, can halve or double a heavy mass.", "Values are capped at 50 mₑ. A heavier mass is only rough, and the interpolation's noise can make it far too light.", "In reality an actinide's 5f bands are much changed by spin–orbit coupling and by correlation, which are left out, so the figures for any edge that is made of them are only a rough guide.", "The remaining notes are on the crystal's structure and ground state.", "A partly filled 5f shell has several states in r²SCAN, and a calculation can end in one that is up to 0.1 eV per atom above the lowest, with another gap and another ranking of the magnetic orders.", "The ground state's moments on neptunium are the spins alone, without the orbital moments that spin–orbit coupling brings. The real moments on neptunium, and their order, may be quite different, or they may vanish.", "r²SCAN+rVV10 can choose the wrong magnetic order, or give one to a crystal that really has none."], "caution": "Some of these results are doubtful; see the notes after them.", "structure": {"cell": {"a": 15.731, "b": 4.316, "c": 8.35, "beta": 109.86}, "sites": [["K", "4i", 0.1346, 0, 0.5599], ["Cu", "4i", 0.3161, 0, 0.0082], ["Np", "2a", 0, 0, 0], ["Te", "4i", 0.2029, 0, 0.1842], ["Te", "4i", 0.4775, 0, 0.2426]], "relaxed_in": "r²SCAN+rVV10", "starting_structure": "a calculated one from the Alexandria database"}, "values": {"electron_mass_mₑ": 3.1, "electron_masses_by_direction_mₑ": {"at 2° from a": 1.3, "along b": 6.2, "at 2° from the normal to the ab plane": 25}, "electron_density_of_states_mass_mₑ": 5.4, "effective_density_of_conduction_states_at_300_K_per_cm3": 3.1e+20, "distance_to_the_next_conduction_band_of_its_spin_eV": 0.02, "hole_mass_mₑ": 0.92, "hole_masses_by_direction_mₑ": {"along b": 0.32, "at 2° from a": 8.7, "at 2° from the normal to the ab plane": "over 50"}, "hole_density_of_states_mass_mₑ": 3.2, "effective_density_of_valence_states_at_300_K_per_cm3": 1.4e+20, "distance_to_the_next_valence_band_of_its_spin_eV": 0.33}, "ground_state": {"method": "r²SCAN+rVV10", "program": "dft", "energy_above_hull_meV_per_atom": 0, "magnetic_order": "antiferromagnetic"}, "notes_on_the_results": {"notes": ["Holes: 0.32 mₑ along b, 8.67 at 2° from a and 110 at 2° from the normal to the ab plane, with a harmonic mean of 0.92. Their density-of-states mass, with all bands and valleys, is 3.20 mₑ. At the edge's own wavevector, the next band of its spin lies 0.46 eV lower. Among the states within 0.1 eV of the edge, that vertical distance falls to about 0.33 eV.", "The gap of these bands, 0.23 eV, is well under HSE06's, 0.58, so their edges may be other states than the real ones, or have other shapes.", "The magnetic cell is twice as large as the crystal's primitive cell. That folds the bands, so the next band can be the same one, brought from another wavevector.", "The remaining notes are on the crystal's structure and ground state.", "Against the structure on which the magnetic orders were first compared, the lowest one's relaxation strains the crystal by up to 1.3% and shifts atoms by up to 0.05 Å.", "The ground state's band edges weren't searched for again with spin–orbit coupling, so its gap with that may be too wide.", "In r²SCAN+rVV10, a gap as narrow as this crystal's is often half the real one, or less."]}, "run_times": {"this_property": ["r²SCAN+rVV10 single point with band energies, 5 runs (18 atoms, 288 k-points, spin-polarised): from 3.8 min to 9.8 min (both of those: bands at 320 k-points) on 16 vCPUs, summing to 29 min.", "BoltzTraP2, band interpolation and Boltzmann transport (18 atoms, 10 bands, 582 irreducible k-points): 5 s on 4 vCPUs (AMD EPYC).", "Together these used 7.8 vCPU-hours."]}}